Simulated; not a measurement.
{"formula": "Pd13B2", "space_group": "P-1", "property": "surface energy and work function", "of": {"face": "(-2 1 2)", "termination": "Pd13B2, with Pd13B2 at 1.99 Å beneath it as cut"}, "method": {"name": "r²SCAN on a slab", "program": "dft", "known_error": "In our r²SCAN tests, work functions were 0.2 eV too low on average and up to 0.7 (37 faces of 16 crystals), and five elements' mean surface energies within 21% of measurement; compounds' are untested."}, "notes": ["The surface stress is rough: in our test on one face of a metal, it went from 0.8 to 1.9 N/m with the mesh and the thickness.", "The cut breaks 48.9 Pd–Pd (2.75 to 2.97 Å) and 3.8 Pd–B (2.03 to 2.04 Å) bonds per nm², for the two new faces together.", "The slab is bare and stoichiometric. A learned potential (PET-OMat) chose its cut and starting positions, from which r²SCAN relaxed it. A reconstruction may have been missed, and no other thickness was tried."], "values": {"surface_energy_J_per_m2": 1.66, "work_function_eV": 5.05, "tensile_surface_stress_averaged_over_directions_N_per_m": 2.4, "outer_atoms_move_out_from_slab_middle_A": {"Pd": {"least": -0.1, "greatest": 0.02}, "B": 0.0}}, "structure": {"cell": {"a": 4.899, "b": 6.305, "c": 7.59, "alpha": 65.55, "beta": 88.75, "gamma": 82.6}, "sites": [["Pd", "1a", 0, 0, 0], ["Pd", "2i", 0.0696, 0.5317, 0.3069], ["Pd", "2i", 0.1643, 0.0718, 0.6142], ["Pd", "2i", 0.2317, 0.6108, 0.9256], ["Pd", "2i", 0.3087, 0.1641, 0.2257], ["Pd", "2i", 0.3927, 0.6852, 0.5504], ["Pd", "2i", 0.4582, 0.2343, 0.8492], ["B", "2i", 0.2005, 0.8368, 0.286]], "relaxed_in": "r²SCAN", "starting_structure": "a calculated one from the Alexandria database", "slab": {"atoms": 90, "thickness_A": 11.9, "surface_cell": {"a": 9.12, "b": 11.72, "gamma": 84.2}}}, "ground_state": {"method": "r²SCAN", "program": "dft", "energy_above_hull_meV_per_atom": 18, "magnetic_order": "none"}, "run_times": {"this_property": ["The learned potential PET-OMat, first guess at the structure, which DFT may not use (15 atoms): 9 s on 4 vCPUs (Intel Xeon).", "The learned potential PET-OMat, screening and relaxations of candidate slabs, 5 runs: from 45 s (at most 112 atoms, 1 face) to 5.0 min (at most 112 atoms, 15 faces) on 16 vCPUs (AMD EPYC), summing to 11 min.", "r²SCAN relaxation in a fixed cell, 3 runs (90 atoms, cell with vacuum): from 2.4 min (20 k-points, 4 steps) to 3.8 min (18 k-points, 5 steps) on 16 vCPUs (AMD EPYC), summing to 9.5 min.", "r²SCAN single point, 2 runs (90 atoms, cell with vacuum): 7 s (30 k-points) and 8 s (36 k-points) on one H100 GPU.", "r²SCAN single point, 3 runs: from 53 s (15 atoms, 1,152 k-points) to 3.1 min (90 atoms, 35 k-points, cell with vacuum) on 16 vCPUs (AMD EPYC), summing to 6.2 min.", "r²SCAN single point (15 atoms, 990 k-points): 4.5 min on 4 vCPUs (Intel Xeon 6975P-C).", "Together these used 7.4 vCPU-hours and 15 s of an H100.", "These runs were for 3 cuts of its faces together."]}}